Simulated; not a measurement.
{"formula": "K2NaPuBr6", "space_group": "P2_1/c", "property": "relaxed structure and formation energy", "method": {"name": "r²SCAN+U (U = 1 eV on Pu)", "program": "dft", "known_error": "On 18 oxides and halides of Np and Pu in our tests, each left out of the fit of its elements' energies, it missed measured formation enthalpies by 0.04 eV per atom on average, but, partly against estimated enthalpies, it put some halides 0.05 to 0.27 too low."}, "notes": ["A learned potential took the relaxation's first steps, and DFT finished it. No distortion of lower symmetry was looked for, except any that an order of spins or orbitals brings, so the crystal may be unstable against one.", "The values with spin–orbit coupling rest on a further run, with no atom moved and the spins started along c. All the others leave it out.", "The hull is built from a list of measured and predicted phases of these elements, in the same method. Most of those were relaxed by a learned potential and then loosely by DFT, which in a few left the potential's cell as it was.", "The energies of the metals with a U, and of O₂, F₂ and Cl₂, each have a shift that is fitted to measured formation enthalpies.", "The density takes Pu's mass number as 244.", "A label such as Br1 counts that element's sites, in the structure's order.", "The formation energy is relative to bcc K, bcc Na, Pu's fitted energy and solid Br₂.", "Our list of phases has no other structure of this formula, so none was compared.", "The moments on plutonium are the spins alone, without the orbital moment, which opposes the spin and is usually as large or larger. The real moments on plutonium, and their order, may be quite different, or they may vanish. With five 5f electrons plutonium's real moment is about 1 μB at most, and with six it is zero, so a larger spin here doesn't mean a larger real moment.", "Plutonium has no stable isotope, so this crystal is radioactive.", "The formation energy isn't corrected for spin–orbit coupling.", "In our tests on NpO₂ and PuO₂, the gap in r²SCAN+U was 0.9 to 1.4 eV too narrow (against the measured gaps in McCleskey et al., J. Appl. Phys. 113, 013515, 2013).", "With spin–orbit coupling a gap in r²SCAN+U is usually too narrow, so it needn't be nearer the real one than the gap without.", "r²SCAN+U can choose the wrong magnetic order, or give one to a crystal that really has none."], "caution": "Some of these results are doubtful; see the notes after them.", "values": {"formation_energy_eV_per_atom": -1.977, "energy_above_hull_meV_per_atom": 15, "band_gap_eV": 2.01, "gap_is_direct": true, "least_direct_gap_eV": 2.01, "density_g_per_cm3": 4.01, "volume_Å3_per_atom": 34.12, "magnetic_order": "ferromagnetic", "kind_of_order_is_decided_in_this_method": false, "net_moment_μB_per_formula_unit": 5.0, "band_gap_with_spin_orbit_eV": 1.77, "dimensions_of_bonding": 3, "is_polar": false, "nearest_neighbours_Å": {"Pu–Br": 2.87, "Na–Br": 2.95, "K–Br": 3.3}, "neighbours": {"K": "8 Br at 3.30 to 3.95 Å [1 more Br at 4.55 Å]", "Na": "6 Br (2 at 2.95, 2 at 2.96 and 2 at 2.98 Å) [NaBr₆ octahedron]", "Pu": "6 Br (2 at 2.87, 2 at 2.88 and 2 at 2.90 Å) [PuBr₆ octahedron]", "Br1": "1 Pu at 2.90 Å, 1 Na at 2.96 Å and 3 K (1 at 3.31, 1 at 3.51 and 1 at 3.82 Å)", "Br2": "1 Pu at 2.88 Å, 1 Na at 2.98 Å and 3 K (1 at 3.34, 1 at 3.51 and 1 at 3.95 Å)", "Br3": "1 Pu at 2.87 Å, 1 Na at 2.95 Å and 2 K at 3.30 Å"}, "lowest_mixture_of_other_formulas": [{"formula": "K2PuBr5", "space_group": "Pnma", "share_of_atoms": 0.8, "formation_energy_eV_per_atom": -2.038, "structure_is_by_analogy": true}, {"formula": "NaBr", "space_group": "Fm-3m", "share_of_atoms": 0.2, "formation_energy_eV_per_atom": -1.807, "structure_is_from": "the Materials Project"}], "energy_above_that_mixture_meV_per_atom": 15}, "structure": {"cell": {"a": 7.604, "b": 8.139, "c": 13.262, "beta": 123.75}, "sites": [["K", "4e", 0.2156, 0.0832, 0.7464], ["Na", "2a", 0, 0, 0], ["Pu", "2d", 0.5, 0, 0.5], ["Br", "4e", 0.1344, 0.1915, 0.4428], ["Br", "4e", 0.2593, 0.7006, 0.4413], ["Br", "4e", 0.368, 0.0351, 0.2518]], "relaxed_in": "r²SCAN+U (U = 1 eV on Pu)", "before_relaxation": {"source": "a calculated one from the Alexandria database", "space_group": "P2_1/c", "cell": {"a": 7.703, "b": 8.218, "c": 13.5, "beta": 124.27}, "sites": [["K", "4e", 0.2206, 0.0776, 0.7487], ["Na", "2a", 0, 0, 0], ["Pu", "2d", 0.5, 0, 0.5], ["Br", "4e", 0.1418, 0.1926, 0.4423], ["Br", "4e", 0.2603, 0.7037, 0.4444], ["Br", "4e", 0.3669, 0.0375, 0.2546]]}}, "notes_on_the_results": {"notes": ["Through its 6 Br, Na shares corners with 6 Pu. Through its 6 Br, Pu shares corners with 6 Na. That count leaves out K.", "The magnetic order is undecided, since the lowest states are too close to rank with confidence. The spins lie 7.6 Å or more apart and hardly couple, so they would be paramagnetic at all but the lowest temperatures.", "Occupations of the f shells' natural orbitals, out of 1 for each spin, with U = 1 eV on Pu: Pu, majority 1.00 × 3, 0.99 × 2, 0.07 × 2 and minority 0.04 × 2, 0.03, 0.01 × 3, 0.00. These 5f orbitals are found without spin–orbit coupling, which would mix them, so the real states are combinations of them.", "The electrons with a U may settle in several states, and this is the lowest that a search found in this cell.", "The band gap is direct, at the zone-boundary point k = (0, 0.5, 0.5). Both edges of the gap belong to the majority spin. The conduction bands are as low at the zone-boundary point k = (0.5, 0, 0), to within 0.01 eV. Here k is in the reciprocal axes of the conventional cell."]}, "run_times": {"relaxation_and_ground_state": ["The learned potential PET-OMat, first guess at the structure, which DFT may not use (20 atoms): 8 s on 4 vCPUs (AMD EPYC).", "r²SCAN+U single point, 12 runs (spin-polarised): from 27 s (20 atoms, 18 k-points) to 7.0 min (40 atoms, 36 k-points) on 16 vCPUs, summing to 21 min.", "r²SCAN+U single point, 4 runs (20 atoms, spin-polarised, light settings): from 50 s (8 k-points) to 80 s (16 k-points) on 4 vCPUs (Intel Xeon), summing to 4.5 min.", "r²SCAN+U search for the lowest filling of the orbitals, 2 runs (20 atoms, 4 k-points, spin-polarised, light settings): 1.9 to 11 min each on 4 vCPUs (Intel Xeon).", "r²SCAN+U relaxation (20 atoms, 18 k-points, spin-polarised, 6 steps): 4.7 min on 16 vCPUs (Intel Xeon).", "r²SCAN+U single point with band energies, 3 runs (20 atoms, spin-polarised): from 53 s (12 k-points, bands at 15 k-points) to 2.7 min (72 k-points, bands at 48 k-points) on 16 vCPUs (Intel Xeon), summing to 5.8 min.", "r²SCAN+U+SOC single point with band energies, 2 runs (20 atoms, 12 k-points): 8.5 min (bands at 15 k-points) and 32 min (with a search for the band edges over many further k-points) on 16 vCPUs (Intel Xeon).", "Together these used 20 vCPU-hours."]}}